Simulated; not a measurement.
{"series": "The resistance of grain boundaries in CoAl (CsCl type): symmetric tilt about [11-2]", "what_changes": "the tilt angle, which is 0° on (1-10). A member keeps its usual name, which may be another description of the same boundary.", "about": "These values are gathered from the members' own records, and the series may have further members that aren't given here. A pair of members is compared in the methods that have both. The methods disagree on it if two put it in opposite orders, each by more than any stated margin, and it's otherwise too close to tell if one is within that margin. Signs are counted likewise. A percentage is null where the mean size is within the margin. Agreement between methods doesn't show that they're right.", "quantities": [{"quantity": "the specific resistance at 300 K, in fΩ m²", "methods_and_checks": [{"for": ["Σ75 (7-51)[11-2] symmetric tilt boundary, at 23.1°", "Σ59 (7-13)[11-2] symmetric tilt boundary, at 85.1°", "Σ5 (210)[001] symmetric tilt boundary, at 101.5°", "Σ33 (714)[11-2] symmetric tilt boundary, at 117.0°", "Σ29 (423)[11-2] symmetric tilt boundary, at 149.6°", "Σ25 (534)[11-2] symmetric tilt boundary, at 156.9°", "Σ77 (645)[11-2] symmetric tilt boundary, at 161.4°", "Σ3 (111)[1-10] symmetric tilt boundary, at 180.0°"], "about": "The resistance leaves out the perfect crystals' ballistic one. We found no usable measurement of the resistance of a boundary or fault in such a compound. On elemental metals' clean boundaries this method missed its lab check, as in earlier studies, since real polycrystals resisted up to several times as much."}, {"for": ["Σ53 (6-41)[11-2] symmetric tilt boundary, at 27.5°", "Σ21 (4-21)[11-2] symmetric tilt boundary, at 44.4°", "Σ31 (7-32)[11-2] symmetric tilt boundary, at 52.2°", "Σ11 (113)[1-10] symmetric tilt boundary, at 63.0°", "Σ77 (8-23)[11-2] symmetric tilt boundary, at 72.6°", "Σ15 (5-12)[11-2] symmetric tilt boundary, at 78.5°", "Σ35 (513)[11-2] symmetric tilt boundary, at 122.9°", "Σ7 (321)[-111] symmetric tilt boundary, at 135.6°"], "about": "The resistance leaves out the perfect crystals' ballistic one. We found no usable measurement of the resistance of a boundary or fault in such a compound. On elemental metals' clean boundaries this method missed its lab check, as in earlier studies, since real polycrystals resisted up to several times as much."}], "members": [{"member": "Σ75 (7-51)[11-2] symmetric tilt boundary, at 23.1°"}, {"member": "Σ53 (6-41)[11-2] symmetric tilt boundary, at 27.5°"}, {"member": "Σ21 (4-21)[11-2] symmetric tilt boundary, at 44.4°"}, {"member": "Σ31 (7-32)[11-2] symmetric tilt boundary, at 52.2°"}, {"member": "Σ11 (113)[1-10] symmetric tilt boundary, at 63.0°"}, {"member": "Σ77 (8-23)[11-2] symmetric tilt boundary, at 72.6°"}, {"member": "Σ15 (5-12)[11-2] symmetric tilt boundary, at 78.5°"}, {"member": "Σ59 (7-13)[11-2] symmetric tilt boundary, at 85.1°"}, {"member": "Σ5 (210)[001] symmetric tilt boundary, at 101.5°"}, {"member": "Σ33 (714)[11-2] symmetric tilt boundary, at 117.0°"}, {"member": "Σ35 (513)[11-2] symmetric tilt boundary, at 122.9°"}, {"member": "Σ7 (321)[-111] symmetric tilt boundary, at 135.6°"}, {"member": "Σ29 (423)[11-2] symmetric tilt boundary, at 149.6°"}, {"member": "Σ25 (534)[11-2] symmetric tilt boundary, at 156.9°"}, {"member": "Σ77 (645)[11-2] symmetric tilt boundary, at 161.4°"}, {"member": "Σ3 (111)[1-10] symmetric tilt boundary, at 180.0°"}]}]}